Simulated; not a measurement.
{"conductor": "TaSi2 (C40)", "space_group": "P6_222 (180)", "shape": "a free-standing (0001) film", "atoms_in_the_bare_cut's_repeat": "Ta4Si8", "nominal_thickness_nm_at_r²SCAN's_lattice": 0.87, "series": ["The (0001) films of TaSi2 (C40)"], "about": "The ballistic conductance counts the channels that are open along the current, with the atoms at rest. It's the most that this perfect periodic structure could pass, with ideal contacts, and isn't a resistivity: a real line conducts far less once it's longer than a mean free path, and roughness can scatter its surface's states most.", "method": "Plane-wave PAW DFT in VASP, in r²SCAN, PBEsol, RPBE and PBEsol+SOC, at 450 eV, with the datasets Si and Ta_pv, about 15 Å of vacuum and no dipole correction. The structure is r²SCAN's, and in PBEsol and RPBE it's scaled evenly to that method's own bulk volume, without being relaxed again. PBEsol+SOC adds spin–orbit coupling to PBEsol's converged potential, without further self-consistency. The self-consistent run, which gives the work function, has a Gaussian smearing of 0.06 eV, and k-points that span 60 Å or more. In its fixed potential we took the bands and their slopes at 1324 k-points in r²SCAN, on a mesh that is 2 times as fine near the Fermi level. Our own script then continued each level linearly across its cell of that mesh, found the chemical potential at 300 K, and averaged the number of open channels over the electrons' energies. The bulk's values are calculated likewise, along the same direction. The nominal thickness is that of a layer that holds the conductor's atoms at the bulk's mean volume for an atom. The excess energy is at 0 K, over as much of the bulk crystal as its atoms make. 1 fΩ m² is 10⁻¹⁵ Ω m², and one quantum is 77.5 µS.", "structure_found_by": "It's a flat cut through the crystal. It keeps r²SCAN's bulk lattice along its plane, in the shortest repeat. PBEsol relaxed all its atoms, both as cut and from a shaken start with no symmetry. The shaken one ended 0.006 eV lower, and r²SCAN then relaxed that. Longer repeats and other packings weren't searched, so it needn't be the lowest form, and a real film might reconstruct or break up. r²SCAN's relaxation has 0.1 eV of smearing, and k-points that span 40 Å or more. With those it also tried a start with parallel moments and one with mixed signs. No moment of 0.1 μB stayed that lowers the cell by 3 meV, so the final runs start with no spin.", "tests": "Our sums gave free electrons' exact conductance within 1% in one, two and three dimensions, but they can miscount at a node or a small gap, usually upwards, unless the mesh there is very fine. Several metals' bulk conductances are within about 1% of those that a second code, our DFT code, gave by another method, and CoSi's and CuAl2's within 3%. A finer mesh moved most tested bulks' by at most about 1%. In seven films, of Cu, Ru, Mo, NiAl, MoP, CoSi and NbAs, a cutoff of 600 eV, 5 Å more vacuum, denser k-points or a finer mesh for the bands moved r²SCAN's conductance by at most 1.1%, its excess energy by 0.4% and its work function by 0.03 eV (0.7%). ", "lab_check": "The conductance hasn't been checked against measurements. The work functions missed our check, on 24 clean faces of ten elements, in films of 1.5 nm or more, against Derry, Kern and Worth's recommended values (as arXiv:1902.07811 quotes them). On average r²SCAN's were 0.28 eV (5.9%) off, PBEsol's 0.20 eV (4.2%) and RPBE's 0.41 eV (8.7%), mostly too low, where our mark was 5%. Their changes between faces were 38 to 43% off, against a mark of 35%, though about 89% had the right sign.", "results": {"r²SCAN": {"ballistic_conductance_along": {"[11-20]": {"in_quanta_of_2e2_over_h_per_nm_of_width": 6.08, "per_area_of_the_cross_section_per_fOhm_m2": 0.539, "the_bulk's_per_fOhm_m2": 0.373, "over_the_bulk's": 1.44, "quanta_with_the_chemical_potential_shifted_by_eV": {"-0.2": 6.64, "-0.1": 6.33, "+0.1": 6.84, "+0.2": 6.37}, "conductivity_over_the_bulk's_if_all_states_had_one_lifetime": 1.2}, "[10-10]": {"in_quanta_of_2e2_over_h_per_nm_of_width": 5.85, "per_area_of_the_cross_section_per_fOhm_m2": 0.518, "the_bulk's_per_fOhm_m2": 0.355, "over_the_bulk's": 1.46, "quanta_with_the_chemical_potential_shifted_by_eV": {"-0.2": 6.25, "-0.1": 6.0, "+0.1": 6.52, "+0.2": 5.77}, "conductivity_over_the_bulk's_if_all_states_had_one_lifetime": 1.16}}, "density_of_states_at_the_chemical_potential_per_eV_and_atom_of_the_conductor": 0.608, "the_bulk's_density_of_states": 0.301, "work_function_eV": 4.17, "excess_energy_eV_per_atom": 0.513, "excess_energy_per_nominal_surface_J_m2": 2.49}, "PBEsol": {"lengths_scaled_by": 0.9975, "ballistic_conductance_along": {"[11-20]": {"in_quanta_of_2e2_over_h_per_nm_of_width": 6.45, "per_area_of_the_cross_section_per_fOhm_m2": 0.573, "the_bulk's_per_fOhm_m2": 0.374, "over_the_bulk's": 1.53, "quanta_with_the_chemical_potential_shifted_by_eV": {"-0.2": 6.71, "-0.1": 6.52, "+0.1": 6.95, "+0.2": 6.84}, "conductivity_over_the_bulk's_if_all_states_had_one_lifetime": 1.3}, "[10-10]": {"in_quanta_of_2e2_over_h_per_nm_of_width": 6.2, "per_area_of_the_cross_section_per_fOhm_m2": 0.551, "the_bulk's_per_fOhm_m2": 0.359, "over_the_bulk's": 1.53, "quanta_with_the_chemical_potential_shifted_by_eV": {"-0.2": 6.33, "-0.1": 6.24, "+0.1": 6.57, "+0.2": 6.22}, "conductivity_over_the_bulk's_if_all_states_had_one_lifetime": 1.25}}, "density_of_states_at_the_chemical_potential_per_eV_and_atom_of_the_conductor": 0.668, "the_bulk's_density_of_states": 0.326, "work_function_eV": 4.25, "excess_energy_eV_per_atom": 0.533, "excess_energy_per_nominal_surface_J_m2": 2.6}, "RPBE": {"lengths_scaled_by": 1.0097, "ballistic_conductance_along": {"[11-20]": {"in_quanta_of_2e2_over_h_per_nm_of_width": 6.53, "per_area_of_the_cross_section_per_fOhm_m2": 0.573, "the_bulk's_per_fOhm_m2": 0.37, "over_the_bulk's": 1.55, "quanta_with_the_chemical_potential_shifted_by_eV": {"-0.2": 6.67, "-0.1": 6.59, "+0.1": 6.84, "+0.2": 6.86}, "conductivity_over_the_bulk's_if_all_states_had_one_lifetime": 1.29}, "[10-10]": {"in_quanta_of_2e2_over_h_per_nm_of_width": 6.37, "per_area_of_the_cross_section_per_fOhm_m2": 0.559, "the_bulk's_per_fOhm_m2": 0.353, "over_the_bulk's": 1.58, "quanta_with_the_chemical_potential_shifted_by_eV": {"-0.2": 6.14, "-0.1": 6.22, "+0.1": 6.56, "+0.2": 6.38}, "conductivity_over_the_bulk's_if_all_states_had_one_lifetime": 1.27}}, "density_of_states_at_the_chemical_potential_per_eV_and_atom_of_the_conductor": 0.725, "the_bulk's_density_of_states": 0.338, "work_function_eV": 4.08, "excess_energy_eV_per_atom": 0.459, "excess_energy_per_nominal_surface_J_m2": 2.18}, "PBEsol+SOC": {"lengths_scaled_by": 0.9975, "ballistic_conductance_along": {"[11-20]": {"in_quanta_of_2e2_over_h_per_nm_of_width": 6.04, "per_area_of_the_cross_section_per_fOhm_m2": 0.537, "the_bulk's_per_fOhm_m2": 0.372, "over_the_bulk's": 1.44, "quanta_with_the_chemical_potential_shifted_by_eV": {"-0.2": 6.17, "-0.1": 6.12, "+0.1": 6.36, "+0.2": 6.39}, "conductivity_over_the_bulk's_if_all_states_had_one_lifetime": 1.17}, "[10-10]": {"in_quanta_of_2e2_over_h_per_nm_of_width": 5.88, "per_area_of_the_cross_section_per_fOhm_m2": 0.523, "the_bulk's_per_fOhm_m2": 0.359, "over_the_bulk's": 1.46, "quanta_with_the_chemical_potential_shifted_by_eV": {"-0.2": 5.96, "-0.1": 6.01, "+0.1": 5.97, "+0.2": 5.84}, "conductivity_over_the_bulk's_if_all_states_had_one_lifetime": 1.14}}, "density_of_states_at_the_chemical_potential_per_eV_and_atom_of_the_conductor": 0.64, "the_bulk's_density_of_states": 0.339}}, "agreement_on_the_conductance_per_area": {"[11-20]": {"range_across_methods_as_percent_of_their_mean": 7, "it_is": "above the bulk's in every method"}, "[10-10]": {"range_across_methods_as_percent_of_their_mean": 8, "it_is": "above the bulk's in every method"}}, "inside_the_film": {"about": "In r²SCAN. The shares of the conductance along [11-20] weigh each state by its projections on the atoms' spheres, which favour d orbitals.", "layers": 4, "spacings_of_the_top_layers_in_the_bulk_and_here_A": [[2.185, 2.212], [2.185, 2.197], [2.185, 2.212]], "percent_of_the_conductance_by_layer_from_the_top": [["TaSi2", 35.1], ["TaSi2", 16.3], ["TaSi2", 14.5], ["TaSi2", 34.1]]}, "structure_in_r²SCAN": {"repeat_A": [[4.7827, 0.0, 0.0], [2.3914, 4.142, 0.0]], "currents'_directions": {"[11-20]": [1.0, 0.0, 0.0], "[10-10]": [0.866, -0.5, 0.0]}, "atoms_A": [["Si", 3.661, 3.403, 7.421], ["Si", 5.956, 4.844, 7.423], ["Ta", 1.243, 2.055, 7.56], ["Si", 3.475, 4.803, 9.665], ["Si", 6.016, 3.466, 9.66], ["Ta", 3.527, 2.054, 9.714], ["Si", 7.18, 5.482, 11.896], ["Si", 2.36, 2.873, 11.891], ["Ta", 4.767, 4.202, 11.843], ["Si", 3.664, 3.413, 14.136], ["Si", 5.955, 4.848, 14.134], ["Ta", 1.232, 2.04, 13.997]]}, "run_times": ["r²SCAN relaxation of a bulk crystal, in VASP, 2 runs (9 atoms): 101 to 241 s each on 16 vCPUs (AMD EPYC).", "r²SCAN bands of a bulk crystal, in VASP (9 atoms): 383 s on 32 vCPUs (Intel Xeon).", "PBEsol relaxation of a bulk crystal, in VASP, 2 runs (9 atoms): 39 to 92 s each on 16 vCPUs (AMD EPYC).", "PBEsol bands of a bulk crystal, in VASP (9 atoms): 187 s on 32 vCPUs (AMD EPYC).", "RPBE relaxation of a bulk crystal, in VASP, 2 runs (9 atoms): 45 to 143 s each on 16 vCPUs (AMD EPYC, Intel Xeon).", "RPBE bands of a bulk crystal, in VASP (9 atoms): 181 s on 32 vCPUs (AMD EPYC).", "PBEsol bands with spin–orbit coupling of a bulk crystal, in VASP (9 atoms): 596 s on 32 vCPUs (AMD EPYC).", "PBEsol relaxation of a film, in VASP, 2 runs (12 atoms): 199 to 543 s each on 16 vCPUs (AMD EPYC, Intel Xeon).", "r²SCAN relaxation of a film, in VASP (12 atoms): 1,040 s on 16 vCPUs (AMD EPYC).", "r²SCAN single point of a film, in VASP, 2 runs (12 atoms): 1,527 to 1,761 s each on 16 vCPUs (AMD EPYC).", "r²SCAN bands of a film, in VASP (12 atoms): 10,879 s on 16 vCPUs (AMD EPYC).", "r²SCAN single point of a bulk crystal, in VASP (9 atoms): 117 s on 16 vCPUs (AMD EPYC).", "PBEsol bands of a film, in VASP (12 atoms): 4,350 s on 16 vCPUs (Intel Xeon).", "PBEsol single point of a bulk crystal, in VASP (9 atoms): 55 s on 16 vCPUs (Intel Xeon).", "RPBE bands of a film, in VASP (12 atoms): 5,200 s on 16 vCPUs (AMD EPYC).", "RPBE single point of a bulk crystal, in VASP (9 atoms): 74 s on 16 vCPUs (Intel Xeon).", "PBEsol bands with spin–orbit coupling of a film, in VASP (12 atoms): 27,048 s on 16 vCPUs (Intel Xeon)."]}